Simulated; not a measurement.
{"material": "amorphous Ta₂O₅", "defect": "Y in place of Ta", "method": "These results are calculated by density functional theory, in the hybrid HSE06 unless a key names another functional. The film is modelled by 6 periodic cells, with no surface, which were chosen from 8 for a low energy and a wide gap. First the learned potential PET-MAD-S 1.6 quenched them from the melt at about 70 K/ps, with springs to keep hot anions from pairing. r²SCAN then aged each by keeping whichever of over 100 local disturbances lowered it, and r²SCAN+rVV10 relaxed it to zero stress. Plain r²SCAN then relaxed its atoms once more. Each site is a random Ta atom of a cell. The film only relaxes about the defect, and isn't melted or annealed with it, so an impurity that was there during growth may be bonded otherwise. Our plane-wave PAW DFT code relaxed each charge at fixed volume and spin, first in r²SCAN (500 eV) from distorted starts and from the neighbouring charges' structures, and then in HSE06 (450 eV) from the best of those, at Γ. Spin–orbit coupling and zero-point motion are left out. Charged cells have Kumagai and Oba's correction, and vertical levels that of Gake et al., both in our own code, with the film's dielectric constants from perturbation theory in r²SCAN, at Γ in one to three of its cells.", "known_error": "In our tests, mostly on vacancies, H and main-group guests in oxides and nitrides, a site's thermodynamic level in HSE06 moved by 0.05 eV in VASP at the same structures (root mean square), by 0.2 in a cell four times as large, and by 0.2 with 60% more starts, which moved a mean of six sites by 0.1. Most hardly moved, and a few by 1 eV or more. Those starts moved HSE06's vertical levels by 0.4 eV, and formation energies in both HSE06 and r²SCAN by 0.2, apart from two sites in Si₃N₄. Where we compared them, HSE06's gaps of such cells lay from about 1.5 eV under measured ones (SiO₂ and AlN) to about 1 over (Nb₂O₅), so whether a level near an edge is in a real film's gap isn't settled.", "check_against_measurements": "In HSE06, eleven vertical levels in amorphous oxides were 0.9 eV from measured absorption, photoemission and detrapping energies (root mean square), which misses our bar of 0.6, though an absorption also has the attraction that these leave out. The error in a change was 1.2 eV, against 2.1 for predicting none. HSE06's thermodynamic levels in two silicate glasses failed against redox potentials in melts: under 80% of pairs were in order, and changes were worse than predicting none. A melt compensates each charge and these cells don't, and the errors follow the defect's charge, by about 1 eV for each unit.", "definitions": "A level is the Fermi level at which two relaxed charges are equal in energy, whatever barrier lies between them. A vertical level keeps the atoms of its first charge, and has no attraction between electron and hole. Each method's edges are its own highest filled and lowest empty levels of the same cell with nothing added. They can be tail states, and they and the film's own traps can lie on the miscoordinated atoms that a fast quench leaves. U is the level at which a charge gains an electron less that at which it loses one. It is given only at sites where every carrier is on or beside the defect, and the spin on the Y changes in both steps with no bond between anions made or broken, so its mean needn't be the difference of the mean levels. A carrier counts as spread if under about half of it lies in a sphere of 15 atoms' volume. So small a cell can't hold a shallow, hydrogen-like state. A state with no unpaired electron is spin-restricted. Each method has its own state of each charge, which is the lowest that it found, except that one with a spread carrier has to be 0.7 eV lower to count, and one with a carrier trapped elsewhere 0.5 eV. Charges that weren't tried can be lower, as the film itself can trap further carriers. A bond is any contact within 0.45 Å of the covalent radii's sum that no third atom bridges at over 80°. Formation energies have the Fermi level at the method's own valence edge, and exchange atoms with hcp Y and bcc Ta. They leave out what the glass itself gained, where undoing the defect shows a gain. If the Y held all the change, its formal valence would be the charge plus 5. An atom's spin or share is that in its Voronoi cell.", "charges_tried": ["0", "−1", "−2"], "site": "5 of 6", "place_angstrom": [10.47, 4.8, 6.7], "bonds_of_the_Ta_that_was_there_in_r2scan": "O at 1.88, O at 1.94, O at 1.95, O at 2.00, O at 2.00, O at 2.11 Å", "the_host_cells_atoms_by_number_of_bonds_in_r2scan": {"O": {"2": 46, "3": 28, "4": 1}, "Ta": {"5": 4, "6": 22, "7": 4}}, "structure_before_relaxing_made_from_the_r2scan_host": {"lattice_angstrom": [[11.188, -0.169, 0.145], [-0.169, 11.082, -0.002], [0.145, -0.003, 11.201]], "positions_angstrom": {"O1": [6.1, 0.51, 3.44], "O2": [3.11, 2.19, 7.35], "O3": [4.38, 4.87, 0.02], "O4": [6.13, 5.09, 5.58], "O5": [0.82, 10.47, 2.0], "O6": [4.6, 9.61, 4.82], "O7": [9.09, 10.78, 1.97], "O8": [0.57, 0.98, 8.39], "O9": [0.73, 4.13, 7.54], "O10": [9.71, 7.68, 3.4], "O11": [3.5, 2.63, 1.59], "O12": [9.59, 8.35, 9.29], "O13": [4.01, 9.97, 1.25], "O14": [8.76, 10.92, 9.41], "O15": [4.6, 9.09, 10.07], "O16": [3.33, 5.51, 2.93], "O17": [3.1, 0.1, 9.02], "O18": [5.71, 1.5, 1.23], "O19": [4.59, 2.23, 10.13], "O20": [6.05, 4.83, 8.09], "O21": [6.39, 0.8, 9.21], "O22": [9.71, 0.14, 6.88], "O23": [9.81, 6.3, 5.38], "O24": [10.11, 3.0, 6.06], "O25": [3.86, 6.84, 5.2], "O26": [0.37, 4.98, 4.87], "O27": [10.15, 3.55, 3.37], "O28": [6.95, 10.17, 12.5], "O29": [2.79, 3.98, 9.33], "O30": [-0.03, 6.55, 7.56], "O31": [8.14, 2.35, 8.05], "O32": [9.14, 8.61, 0.85], "O33": [0.93, 9.66, 8.52], "O34": [7.57, 3.11, 5.21], "O35": [7.09, 9.66, 7.77], "O36": [0.01, 6.6, 10.35], "O37": [0.49, 1.55, 3.14], "O38": [0.89, 6.17, 2.88], "O39": [8.79, 1.08, 3.94], "O40": [1.52, 7.44, 5.15], "O41": [5.89, 5.18, 2.36], "O42": [2.36, 9.25, 3.44], "O43": [8.45, 7.59, 7.0], "O44": [1.82, 1.86, 10.88], "O45": [2.09, 7.64, 9.39], "O46": [1.74, 10.23, 5.74], "O47": [2.69, 7.3, 1.06], "O48": [7.92, 6.28, 9.79], "O49": [4.79, 10.83, 7.16], "O50": [7.19, 0.45, 6.14], "O51": [6.9, 3.79, 10.48], "O52": [0.43, 8.21, 1.3], "O53": [1.65, 4.66, 0.56], "O54": [2.71, 4.32, 5.5], "O55": [5.72, 6.98, 11.16], "O56": [10.16, 5.57, 1.59], "O57": [7.99, 1.14, 0.3], "O58": [3.09, 0.8, 3.71], "O59": [7.5, 2.82, 2.52], "O60": [0.53, 1.07, 5.44], "O61": [8.24, 5.35, 3.58], "O62": [7.25, 9.03, 10.39], "O63": [5.06, 3.07, 3.88], "O64": [3.33, 8.65, 7.23], "O65": [7.87, 9.23, 5.02], "O66": [10.68, -0.37, -0.19], "O67": [5.18, 7.85, 2.11], "O68": [5.91, 7.12, 8.54], "O69": [3.61, 5.64, 7.52], "O70": [5.64, 2.48, 7.24], "O71": [10.62, 9.77, 4.23], "O72": [2.04, 9.85, 10.88], "O73": [10.64, 8.9, 6.71], "O74": [8.71, 4.79, 7.34], "O75": [5.92, 7.94, 6.22], "Ta76": [8.67, 10.23, 11.2], "Ta77": [4.54, 1.67, 2.87], "Ta78": [6.48, 2.0, 10.72], "Ta79": [6.83, 4.14, 3.71], "Ta80": [2.9, 3.38, -0.1], "Ta81": [3.0, 8.69, 5.35], "Ta82": [2.57, 3.99, 7.44], "Ta83": [1.21, 0.3, 10.06], "Ta84": [7.77, 7.99, 8.67], "Ta85": [10.18, 5.46, 3.55], "Ta86": [0.65, 6.26, 0.85], "Ta87": [8.11, 0.46, 7.83], "Ta88": [3.06, 9.19, 9.05], "Ta89": [5.53, 8.94, 0.55], "Ta90": [11.35, 10.69, 7.07], "Ta91": [5.21, 6.3, 6.72], "Ta92": [6.24, 5.57, 9.9], "Ta93": [4.51, 6.12, 1.58], "Ta94": [7.18, 3.6, 6.96], "Ta95": [10.26, 9.18, 2.29], "Ta96": [4.57, 1.22, 8.19], "Ta97": [10.3, 2.02, 4.45], "Ta98": [7.61, 0.88, 2.38], "Ta99": [0.14, 7.77, 8.89], "Ta100": [9.44, 8.26, 5.37], "Ta101": [1.36, 0.01, 3.9], "Ta102": [2.2, 5.79, 4.43], "Ta103": [6.16, 9.85, 5.91], "Ta104": [2.3, 9.15, 1.49], "Y105": [10.47, 4.8, 6.7]}}, "gap_in_hse06_ev": 4.89, "gap_in_r2scan_ev": 3.77, "levels": [{"charges": "0/−1", "above_valence_edge_in_hse06_ev": 2.31, "below_conduction_edge_in_hse06_ev": 2.57, "above_valence_edge_in_r2scan_ev": 1.39, "notes_on_hse06": ["Here the spin changes on the atoms beside the Y, and hardly on the Y itself."]}, {"charges": "−1/−2", "above_valence_edge_in_hse06_ev": 1.35, "below_conduction_edge_in_hse06_ev": 3.54, "above_valence_edge_in_r2scan_ev": 0.63, "notes_on_hse06": ["Here the spin changes on the atoms beside the Y, and hardly on the Y itself."]}, {"charges": "0/−2", "above_valence_edge_in_hse06_ev": 1.83, "below_conduction_edge_in_hse06_ev": 3.06, "above_valence_edge_in_r2scan_ev": 1.01}], "vertical_levels": [{"from_charge": "−1", "to_charge": "−2", "above_valence_edge_in_hse06_ev": 2.84, "below_conduction_edge_in_hse06_ev": 2.05}, {"from_charge": "−2", "to_charge": "−1", "above_valence_edge_in_hse06_ev": 0.2, "below_conduction_edge_in_hse06_ev": 4.69}], "states_in_hse06": [{"charge": "0", "unpaired_electrons": 0, "carriers": "on or beside the defect", "lowest_of_the_charges_tried_at_fermi_levels": "below 1.83 eV", "formation_energy_in_r2scan_ev": 2.42, "bonds_of_the_added_Y": "O at 2.12, O at 2.14, O at 2.25, O at 2.26, O at 2.29, O at 2.30 Å", "new_bonds_between_anions": ["O20–O74 at 1.42 Å"], "other_minima": [{"uncorrected_energy_over_this_in_hse06_ev": 0.16, "unpaired_electrons": 0}, {"uncorrected_energy_over_this_in_hse06_ev": 0.31, "unpaired_electrons": 0}], "unpaired_electrons_tried_in_either_method": [0, 2], "starts": {"HSE06": 3, "r²SCAN": 18}, "largest_force_ev_per_angstrom": 0.021, "relaxed_positions_of_atoms_that_moved_over_0.15_angstrom": {"O2": [3.28, 2.14, 7.24], "O3": [4.26, 4.81, -0.09], "O4": [5.97, 5.43, 5.14], "O6": [4.65, 9.88, 4.88], "O9": [1.05, 3.77, 7.2], "O12": [9.63, 7.99, 9.19], "O14": [8.89, 10.51, 9.51], "O15": [4.63, 9.17, 9.93], "O18": [5.76, 1.65, 1.18], "O20": [6.95, 4.69, 7.62], "O21": [6.32, 0.58, 9.36], "O22": [9.67, -0.06, 7.02], "O24": [9.56, 2.68, 6.29], "O25": [3.9, 7.2, 4.99], "O26": [0.66, 4.96, 4.88], "O27": [10.07, 3.62, 3.74], "O28": [6.84, 10.19, 12.35], "O29": [2.56, 3.99, 9.36], "O30": [0.37, 6.5, 7.61], "O31": [8.2, 2.06, 8.61], "O34": [7.29, 3.23, 5.11], "O36": [0.14, 6.51, 10.4], "O37": [0.37, 1.63, 3.21], "O38": [0.88, 6.34, 2.93], "O40": [1.54, 7.64, 5.07], "O41": [5.86, 5.11, 2.11], "O42": [2.41, 9.42, 3.41], "O46": [1.74, 10.39, 5.74], "O48": [7.63, 6.19, 9.68], "O50": [7.28, 0.71, 6.42], "O51": [6.66, 3.82, 10.24], "O54": [3.21, 5.16, 6.01], "O55": [5.4, 6.91, 10.87], "O58": [3.03, 0.96, 3.71], "O60": [0.38, 1.08, 5.5], "O62": [7.27, 8.81, 10.41], "O63": [5.02, 3.17, 3.76], "O65": [7.93, 9.4, 5.09], "O67": [5.29, 7.72, 1.91], "O68": [5.94, 7.0, 8.18], "O69": [4.55, 5.11, 8.06], "O70": [5.73, 2.48, 7.52], "O74": [8.36, 4.61, 7.52], "O75": [5.9, 8.04, 6.06], "Ta76": [8.59, 10.1, 11.32], "Ta79": [6.84, 4.31, 3.58], "Ta81": [3.03, 8.94, 5.26], "Ta82": [2.8, 3.91, 7.51], "Ta84": [7.79, 7.81, 8.66], "Ta87": [8.15, 0.23, 8.11], "Ta89": [5.49, 8.86, 0.4], "Ta91": [5.05, 6.33, 6.38], "Ta92": [5.85, 5.51, 9.58], "Ta93": [4.43, 6.07, 1.45], "Ta94": [7.5, 2.89, 6.91], "Ta97": [10.13, 1.97, 4.6], "Ta99": [0.27, 7.67, 8.92], "Ta101": [1.31, 0.16, 3.9], "Ta102": [2.2, 6.01, 4.46], "Y105": [10.5, 4.7, 6.83]}}, {"charge": "−1", "unpaired_electrons": 1, "carriers": "on or beside the defect", "formation_energy_in_r2scan_ev": 3.81, "correction_included_in_hse06_ev": 0.08, "bonds_of_the_added_Y": "O at 2.12, O at 2.15, O at 2.15, O at 2.26, O at 2.28, O at 2.32 Å", "atoms_with_most_spin": [{"atom": "O24", "spin": 0.85, "from_the_added_atom_angstrom": 2.3, "bonds": "Ta at 1.97, Y at 2.32 Å"}], "other_minima": [{"uncorrected_energy_over_this_in_hse06_ev": 0.22, "unpaired_electrons": 1}], "unpaired_electrons_tried_in_either_method": [1], "starts": {"HSE06": 3, "r²SCAN": 11}, "largest_force_ev_per_angstrom": 0.034, "relaxed_positions_of_atoms_that_moved_over_0.15_angstrom": {"O9": [0.83, 3.96, 7.59], "O20": [5.83, 4.73, 8.13], "O23": [9.83, 6.43, 5.29], "O24": [10.03, 2.8, 6.15], "O29": [2.96, 3.98, 9.32], "O30": [0.3, 6.79, 7.6], "O34": [7.77, 3.19, 5.25], "O45": [2.15, 7.76, 9.58], "O49": [4.77, 10.73, 7.3], "O74": [8.39, 4.85, 7.51], "Ta99": [0.23, 7.82, 9.02], "Y105": [10.42, 4.96, 6.9]}}, {"charge": "−2", "unpaired_electrons": 0, "lowest_of_the_charges_tried_at_fermi_levels": "above 1.83 eV", "formation_energy_in_r2scan_ev": 4.45, "correction_included_in_hse06_ev": 0.29, "bonds_of_the_added_Y": "O at 2.13, O at 2.15, O at 2.18, O at 2.19, O at 2.28, O at 2.32 Å", "unpaired_electrons_tried_in_either_method": [0], "starts": {"HSE06": 2, "r²SCAN": 8}, "largest_force_ev_per_angstrom": 0.043, "relaxed_positions_of_atoms_that_moved_over_0.15_angstrom": {"O9": [0.89, 4.01, 7.71], "O20": [5.84, 4.75, 8.14], "O23": [9.88, 6.42, 5.28], "O24": [10.05, 2.85, 6.03], "O29": [3.06, 3.98, 9.33], "O30": [0.26, 6.74, 7.58], "O45": [2.14, 7.72, 9.55], "O49": [4.78, 10.74, 7.29], "O74": [8.37, 4.87, 7.42], "Y105": [10.43, 4.82, 6.87]}}]}